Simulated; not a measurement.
{"formula": "Ba2ScO3F", "space_group": "I4mm", "property": "point defect", "of": {"defect": "La on Ba's site", "site": ["Ba", "2a", 0, 0, 0.275]}, "method": {"name": "HSE06 supercell at one k-point, with the atoms held where r²SCAN left them after a search in PBEsol, and corrected for its size", "program": "VASP 6.6.1, with our DFT code for the band gap and the permittivities, and pydefect 0.10.1 for the correction"}, "notes": ["VASP then ran HSE06 on four of the defect's structures and on the perfect cell, with the atoms held. Those are the states that were stable in r²SCAN or might become so, with any other spin that lay lowest in PBEsol but that neither of the two could hold, and the hybrid hasn't tested any other charge. The valence-band top is the perfect cell's highest level, moved by r²SCAN's step from its k-point to the true top, and the gap of 5.0 eV is HSE06's by our DFT code.", "Where La has a partly filled d or f shell, its levels are less sure, since its structures and spins come from semilocal functionals, and a hybrid too can misplace such a shell.", "Only the nearest neighbours are listed, so longer bonds may be left out.", "The remaining notes are on the crystal's structure and ground state.", "The gap in r²SCAN is typically 20 to 30% too narrow, by our tests."], "caution": "Some of these results are doubtful; see the notes after them.", "structure": {"cell": {"a": 4.148, "c": 13.523}, "sites": [["Ba", "2a", 0, 0, 0], ["Ba", "2a", 0, 0, 0.275], ["Sc", "2a", 0, 0, 0.6258], ["O", "2a", 0, 0, 0.4764], ["O", "4b", 0, 0.5, 0.1447], ["F", "2a", 0, 0, 0.8036]], "relaxed_in": "r²SCAN", "starting_structure": "a calculated one from the Materials Project"}, "values": {"host_band_gap_eV": 5.04, "stable_charges": null, "transition_levels": [{"charges": "+1/0", "above_valence_band_eV": null, "below_conduction_band_eV": null}]}, "ground_state": {"method": "r²SCAN", "program": "our DFT code", "energy_above_hull_meV_per_atom": 0, "magnetic_order": "none"}, "notes_on_the_results": {"notes": ["Charges from +1 to −1 were calculated, in a supercell of 63 atoms whose images lie 11.1 Å apart. There, at one mean-value k-point, away from Γ, VASP relaxed 13 defect structures with PBEsol, and then, with r²SCAN, the best at each charge that the defect held. A relaxation stops, often at its first step in the second functional, once it is predicted to gain under 4 meV more in the first or 8 meV in the second, and that gain is counted. One that runs out of steps may have up to 50 meV left. The size correction (after Kumagai and Oba) uses a static permittivity of 12 to 21 by axis. Of two sites it is on the one that is lowest at a charge of +1, by 0.02 eV in PBEsol. Its other charges were started only there, and on another site its levels may differ.", "The study in r²SCAN has these doubts. At a charge of 0 the electron settles on La, whose empty 4f levels r²SCAN puts too low, so that charge's energy and levels aren't settled. The hybrid ran only on its structures, so a level beside a charge of 0 isn't settled here either.", "As the Fermi level rises through the gap, the defect's charge seems to go from +1 to 0. (+1/0) isn't settled: at a charge of 0, the study in r²SCAN, with self-interaction taken out, traps its electron, and the hybrid binds it less than that study does, and by under 0.6 eV if at all, on a structure from that study. Whatever that state's energy, the charges +1 and −1 cross 4.99 eV above the valence-band top and 0.05 eV below the conduction-band bottom, so the donor level is at least that deep. It isn't known whether the defect can turn negative.", "Counting from the valence-band top, the study from r²SCAN's energies, in the same gap, has (+1/0) at 4.33 eV. That study's energy at a charge of 0 isn't plain r²SCAN's, whose self-interaction tends to spread a carrier. The trapped electron's energy is taken from its orbital, as calculated in the same structure without that carrier. Not all of that study's levels are settled.", "At a charge of +1, it has 5 O at 2.41 to 2.70 Å and 4 F at 2.97 Å, where Ba had 5 O at 2.72 Å and 4 F at 2.96 Å.", "With self-interaction taken out, the study in r²SCAN traps an electron 0.71 eV from the conduction-band bottom, at a charge of 0. Methods can differ by half an eV or more on such a carrier, even on one structure.", "These further numbers aren't settled. A state at a charge of 0 isn't counted, since a carrier is bound less than in r²SCAN with its self-interaction taken out. If it is counted, then by HSE06's own states, at +1, 0 and −1, (+1/0) lies 0.11 eV below the conduction-band bottom.", "No starting structure put a second electron into the first one's distortion, so a state with two may lie lower than any here, which would deepen its level or add one.", "HSE06 often makes so wide a gap too narrow, by a few tenths of an eV or, in the widest, by over 2 eV, so levels may lie further from one edge or both than is given, and one just inside the true gap may be missed.", "Another form of this crystal is 4 meV per atom lower, so this one may be unstable to a distortion that this supercell can't hold."], "on_the_method": {"known_error": "Twenty donors' levels were 0.13 eV from measured ones on average, but the eight deeper than 0.1 eV were 0.3 off and the worst 1.2."}}, "run_times": {"this_property": ["Our DFT code, r²SCAN single point (7 atoms, 72 k-points): 5 s on 4 vCPUs (Intel Xeon).", "Our DFT code, HSE06 single point with band energies (7 atoms, 75 k-points, bands at 2 k-points): 17 s on 16 vCPUs (Intel Xeon).", "Our DFT code, r²SCAN single point with band energies (7 atoms, 147 k-points, bands at 4 k-points): 5 s on 4 vCPUs (Intel Xeon).", "Our DFT code, r²SCAN DFPT Γ-point phonons, permittivity and Born charges with their ground state (7 atoms, 72 k-points, further k-points of its own for the field's response): 31 s on 4 vCPUs (AMD EPYC).", "pydefect, finite-size charge corrections, 20 runs: 1 to 4 s each on 4 vCPUs, summing to 45 s.", "Its runs, timed or not, include those on the perfect crystal, and the semilocal search for the defect's structures."]}}